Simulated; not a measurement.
{"formula": "CdZn3Se4", "space_group": "P-43m", "property": "point defect", "of": {"defect": "Zn on Cd's site"}, "method": {"name": "HSE06 supercell at one k-point, with the atoms held where r²SCAN left them after a search in PBEsol, and corrected for its size", "program": "VASP 6.6.1, with our DFT code for the band gap and the permittivities, and pydefect 0.10.1 for the correction", "known_error": "This sort of defect wasn't checked systematically, but donors' levels deeper than 0.1 eV were 0.3 eV from measured ones on average, and anion vacancies' 0.5 eV."}, "notes": ["VASP then ran HSE06 on one of the defect's structures and on the perfect cell, with the atoms held. Those are the states that were stable in r²SCAN or might become so, and the hybrid hasn't tested any other charge. The valence-band top is the perfect cell's highest level, moved by r²SCAN's step from its k-point to the true top, and the gap of 2.1 eV is HSE06's by our DFT code.", "An electron that might trap itself beside it wasn't sought. Only the nearest neighbours are listed, so longer bonds may be left out.", "The remaining notes are on the crystal's structure and ground state.", "The gap in r²SCAN is typically 20 to 30% too narrow, by our tests."], "caution": "The crystal's structure or ground state is in some doubt; see the notes after the results.", "structure": {"cell": {"a": 5.783}, "sites": [["Cd", "1a", 0, 0, 0], ["Zn", "3c", 0, 0.5, 0.5], ["Se", "4e", 0.2615, 0.2615, 0.2615]], "relaxed_in": "r²SCAN", "starting_structure": "a calculated one from the Materials Project"}, "values": {"host_band_gap_eV": 2.1, "stable_charges": [0], "transition_levels": []}, "ground_state": {"method": "r²SCAN", "program": "our DFT code", "energy_above_hull_meV_per_atom": 14, "magnetic_order": "none"}, "notes_on_the_results": {"notes": ["Charges from +2 to −2 were calculated, in a supercell of 48 atoms whose images lie 10.0 Å apart. There, at one mean-value k-point, away from Γ, VASP relaxed 17 defect structures with PBEsol, and then, with r²SCAN, the best at each charge that the defect held. A relaxation stops, often at its first step in the second functional, once it is predicted to gain under 4 meV more in the first or 8 meV in the second, and that gain is counted. One that runs out of steps may have up to 50 meV left. The size correction (after Kumagai and Oba) uses a static permittivity of 9.7.", "The defect is neutral at every Fermi level, with no level found in the gap. No positive state was found to be stable in the gap. No negative state was found to be stable in the gap.", "Counting from the valence-band top, the study from r²SCAN's energies, in the same gap, has no level in the gap.", "At a charge of 0, it has 4 Se at 2.47 Å, where Cd had 4 Se at 2.62 Å.", "The remaining notes are on the crystal's structure and ground state.", "Learned potentials relaxed some other structures of this formula and put them higher, and DFT didn't calculate them, so one may still be lower."]}, "run_times": {"this_property": ["Our DFT code, r²SCAN single point (8 atoms, 54 k-points): 6 s on 4 vCPUs (Intel Xeon).", "Our DFT code, HSE06 single point (8 atoms, 54 k-points): 16 s on 16 vCPUs (Intel Xeon).", "Our DFT code, r²SCAN single point with band energies (8 atoms, 5×5×5 k-mesh, bands at 4 k-points): 6 s on 4 vCPUs (Intel Xeon).", "Our DFT code, r²SCAN DFPT Γ-point phonons, permittivity and Born charges with their ground state (8 atoms, 5×5×5 k-mesh, 7×7×7 k-mesh for the density and further k-points of its own for the field's response): 54 s on 16 vCPUs (Intel Xeon).", "pydefect, finite-size charge corrections, 14 runs: 2 to 4 s each on 4 vCPUs (AMD EPYC), summing to 42 s.", "Its runs, timed or not, include those on the perfect crystal, and the semilocal search for the defect's structures."]}}